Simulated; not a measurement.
{"material": "amorphous Si₂N₂O", "defect": "Pt in place of Si", "method": "These results are calculated by density functional theory, in the hybrid HSE06 unless a key names another functional. The film is modelled by 6 periodic cells, with no surface, which were chosen from 32 for a low energy, a wide gap and few dangling bonds. First the learned potential PET-MAD-S 1.6 quenched 1 from the melt at about 60 K/ps, with springs to keep hot anions from pairing; learned NEP potentials quenched 5 from the melt at about 4 K/ps and a chosen density, with springs against gas molecules, and the learned PET-MAD-S 1.6 annealed those. r²SCAN then aged each by keeping whichever of over 100 local disturbances lowered it, and r²SCAN+rVV10 relaxed it to zero stress. Plain r²SCAN then relaxed its atoms once more. Each site is a random Si atom of a cell. The film only relaxes about the defect, and isn't melted or annealed with it, so an impurity that was there during growth may be bonded otherwise. Our plane-wave PAW DFT code relaxed each charge at fixed volume and spin, first in r²SCAN (500 eV) from distorted starts and from the neighbouring charges' structures, and then in HSE06 (450 eV) from the best of those, at the k-point (¼, ¼, ¼), with Γ too for the band edges. Spin–orbit coupling and zero-point motion are left out. Charged cells have Kumagai and Oba's correction, and vertical levels that of Gake et al., both in our own code, with the film's dielectric constants from perturbation theory in r²SCAN, at Γ in one to three of its cells.", "known_error": "In our tests, mostly on vacancies, H and main-group guests in oxides and nitrides, a site's thermodynamic level in HSE06 moved by 0.05 eV in VASP at the same structures (root mean square), by 0.2 in a cell four times as large, and by 0.2 with 60% more starts, which moved a mean of six sites by 0.1. Most hardly moved, and a few by 1 eV or more. Those starts moved HSE06's vertical levels by 0.4 eV, and formation energies in both HSE06 and r²SCAN by 0.2, apart from two sites in Si₃N₄. Where we compared them, HSE06's gaps of such cells lay from about 1.5 eV under measured ones (SiO₂ and AlN) to about 1 over (Nb₂O₅), so whether a level near an edge is in a real film's gap isn't settled.", "check_against_measurements": "We found no measured level of an identified defect in an amorphous nitride. In HSE06, eleven vertical levels in amorphous oxides were 0.9 eV from measured absorption, photoemission and detrapping energies (root mean square), which misses our bar of 0.6, though an absorption also has the attraction that these leave out. The error in a change was 1.2 eV, against 2.1 for predicting none. HSE06's thermodynamic levels in two silicate glasses failed against redox potentials in melts: under 80% of pairs were in order, and changes were worse than predicting none. A melt compensates each charge and these cells don't, and the errors follow the defect's charge, by about 1 eV for each unit.", "definitions": "A level is the Fermi level at which two relaxed charges are equal in energy, whatever barrier lies between them. A vertical level keeps the atoms of its first charge, and has no attraction between electron and hole. Each method's edges are its own highest filled and lowest empty levels of the same cell with nothing added. They can be tail states, and they and the film's own traps can lie on the miscoordinated atoms that a fast quench leaves. U is the level at which a charge gains an electron less that at which it loses one. It is given only at sites where every carrier is on or beside the defect, and the spin on the Pt changes in both steps with no bond between anions made or broken, so its mean needn't be the difference of the mean levels. A carrier counts as spread if under about half of it lies in a sphere of 15 atoms' volume. So small a cell can't hold a shallow, hydrogen-like state. A state with no unpaired electron is spin-restricted. Each method has its own state of each charge, which is the lowest that it found, except that one with a spread carrier has to be 0.7 eV lower to count, and one with a carrier trapped elsewhere 0.5 eV. Charges that weren't tried can be lower, as the film itself can trap further carriers. A bond is any contact within 0.45 Å of the covalent radii's sum that no third atom bridges at over 80°. Formation energies have the Fermi level at the method's own valence edge, and exchange atoms with fcc Pt and Si. They leave out what the glass itself gained, where undoing the defect shows a gain. If the Pt held all the change, its formal valence would be the charge plus 4. An atom's spin or share is that in its Voronoi cell.", "charges_tried": ["+1", "0", "−1", "−2"], "charges_left_out_as_too_large_for_the_cell": ["−3", "−4"], "site": "2 of 6", "place_angstrom": [10.15, 2.64, 4.91], "bonds_of_the_Si_that_was_there_in_r2scan": "N at 1.67, N at 1.70, N at 1.71, N at 1.75 Å", "the_host_cells_atoms_by_number_of_bonds_in_r2scan": {"N": {"3": 44}, "O": {"2": 21, "3": 1}, "Si": {"4": 43, "5": 1}}, "structure_before_relaxing_made_from_the_r2scan_host": {"lattice_angstrom": [[11.263, -0.016, 0.034], [-0.017, 10.903, 0.056], [0.034, 0.056, 10.665]], "positions_angstrom": {"N1": [6.02, 0.72, 3.54], "N2": [8.65, 7.94, 7.77], "N3": [4.71, 7.51, 4.01], "N4": [7.74, 3.04, 8.18], "N5": [6.32, 3.41, 5.76], "N6": [2.37, 7.29, 5.45], "N7": [6.5, 10.7, 0.97], "N8": [9.62, 5.68, 1.91], "N9": [10.69, 3.6, 8.2], "N10": [6.73, 6.62, 5.93], "N11": [1.25, 10.53, 1.09], "N12": [2.36, 8.03, 0.31], "N13": [1.79, 3.39, 8.07], "N14": [4.74, 6.95, 9.86], "N15": [2.64, 7.97, 8.29], "N16": [6.69, 5.69, 8.48], "N17": [4.61, 8.49, 6.54], "N18": [7.08, 6.24, 0.83], "N19": [3.99, 10.61, 2.2], "N20": [11.16, 1.14, 9.6], "N21": [6.16, 3.87, 10.51], "N22": [10.05, 3.63, 3.53], "N23": [0.13, 8.1, 6.72], "N24": [7.45, 0.67, 6.04], "N25": [9.88, 1.01, 4.5], "N26": [3.45, 3.3, 0.99], "N27": [0.91, 2.76, 0.24], "N28": [10.05, 10.53, 7.37], "N29": [9.3, 9.41, 5.38], "N30": [0.41, 9.38, 9.29], "N31": [7.08, 8.58, 10.02], "N32": [9.05, 10.04, 9.87], "N33": [0.37, 3.45, 5.36], "N34": [3.88, 5.75, 7.33], "N35": [4.93, 4.99, 4.56], "N36": [2.87, 6.47, 2.73], "N37": [0.07, 6.18, 4.13], "N38": [4.34, 9.75, 10.13], "N39": [4.14, 2.52, 3.79], "N40": [4.3, 4.11, 8.98], "N41": [4.5, 10.82, 5.25], "N42": [9.05, 2.83, 6.14], "N43": [6.81, 9.15, 4.66], "N44": [0.33, 7.7, 1.61], "O45": [0.87, 5.58, 6.73], "O46": [2.13, 9.99, 6.81], "O47": [8.67, 4.71, 10.08], "O48": [5.34, 8.25, 1.4], "O49": [2.15, 9.01, 3.32], "O50": [10.62, 1.09, 1.84], "O51": [9.45, 7.24, 10.31], "O52": [1.65, 5.37, 0.57], "O53": [4.24, 11.06, 7.78], "O54": [6.55, 0.19, 8.98], "O55": [9.15, 7.69, 3.39], "O56": [7.66, 3.94, 2.01], "O57": [3.64, 3.22, 6.32], "O58": [5.13, 4.85, 2.14], "O59": [8.9, 5.35, 7.1], "O60": [8.79, 10.11, 2.89], "O61": [8.21, 1.54, 2.19], "O62": [2.38, 0.68, 3.57], "O63": [4.5, 1.57, 9.88], "O64": [5.68, 2.27, 1.63], "O65": [7.86, 5.13, 4.17], "O66": [1.39, 3.97, 2.74], "Si67": [9.17, 3.78, 7.54], "Si68": [4.98, 9.83, 1.1], "Si69": [5.76, 7.96, 5.31], "Si70": [3.78, 10.08, 6.59], "Si71": [7.27, 4.25, 9.29], "Si72": [7.35, 10.28, 10.2], "Si73": [10.47, 6.95, 2.75], "Si74": [2.31, 10.43, 2.49], "Si75": [4.16, 0.69, 3.67], "Si76": [7.44, 2.35, 6.53], "Si77": [3.55, 8.22, 9.74], "Si78": [7.74, 6.49, 7.34], "Si79": [1.84, 6.79, 1.35], "Si80": [8.65, 8.37, 9.45], "Si81": [8.77, 5.95, 0.44], "Si82": [2.97, 7.76, 3.92], "Si83": [6.52, 4.7, 1.21], "Si84": [4.6, 3.12, 10.29], "Si85": [6.26, 10.78, 5.0], "Si86": [4.7, 3.4, 5.12], "Si87": [1.82, 3.86, 1.15], "Si88": [3.39, 7.29, 6.86], "Si89": [8.44, 8.99, 4.02], "Si90": [8.8, 4.58, 2.96], "Si91": [10.44, 10.63, 9.03], "Si92": [3.3, 4.08, 7.65], "Si93": [0.54, 2.77, 9.19], "Si94": [6.69, 1.04, 2.08], "Si95": [9.17, 0.13, 5.87], "Si96": [4.92, 0.19, 9.16], "Si97": [4.42, 5.98, 3.3], "Si98": [4.96, 5.7, 8.7], "Si99": [6.57, 5.06, 5.15], "Si100": [0.39, 1.11, 0.57], "Si101": [9.43, 0.71, 2.86], "Si102": [6.05, 7.44, 0.16], "Si103": [0.29, 4.42, 3.88], "Si104": [0.62, 4.0, 6.96], "Si105": [0.92, 8.96, 0.34], "Si106": [0.73, 6.83, 5.68], "Si107": [1.29, 8.92, 7.8], "Si108": [9.85, 8.82, 6.84], "Si109": [4.48, 3.11, 2.29], "Pt110": [10.15, 2.64, 4.91]}}, "gap_in_hse06_ev": 4.63, "gap_in_r2scan_ev": 3.67, "levels": [{"charges": "+1/0", "above_valence_edge_in_hse06_ev": 0.4, "below_conduction_edge_in_hse06_ev": 4.22, "above_valence_edge_in_r2scan_ev": 0.0}, {"charges": "0/−1", "above_valence_edge_in_hse06_ev": 1.74, "below_conduction_edge_in_hse06_ev": 2.89, "above_valence_edge_in_r2scan_ev": 1.21}, {"charges": "−1/−2", "above_valence_edge_in_hse06_ev": 3.17, "below_conduction_edge_in_hse06_ev": 1.46, "above_valence_edge_in_r2scan_ev": 2.61}], "vertical_levels": [{"from_charge": "+1", "to_charge": "0", "above_valence_edge_in_hse06_ev": 1.11, "below_conduction_edge_in_hse06_ev": 3.51}, {"from_charge": "0", "to_charge": "+1", "above_valence_edge_in_hse06_ev": -0.27, "below_conduction_edge_in_hse06_ev": 4.9, "notes_on_hse06": ["Here it lies within the valence band."]}, {"from_charge": "0", "to_charge": "−1", "above_valence_edge_in_hse06_ev": 2.89, "below_conduction_edge_in_hse06_ev": 1.74}, {"from_charge": "−1", "to_charge": "0", "above_valence_edge_in_hse06_ev": 0.88, "below_conduction_edge_in_hse06_ev": 3.75}, {"from_charge": "−1", "to_charge": "−2", "above_valence_edge_in_hse06_ev": 3.95, "below_conduction_edge_in_hse06_ev": 0.68}, {"from_charge": "−2", "to_charge": "−1", "above_valence_edge_in_hse06_ev": 2.39, "below_conduction_edge_in_hse06_ev": 2.24}], "u_by_charge_in_hse06_ev": {"0": 1.34, "−1": 1.43}, "states_in_hse06": [{"charge": "+1", "unpaired_electrons": 1, "carriers": "on or beside the defect", "lowest_of_the_charges_tried_at_fermi_levels": "below 0.40 eV", "formation_energy_in_r2scan_ev": 7.71, "correction_included_in_hse06_ev": 0.45, "bonds_of_the_added_Pt": "N at 1.87, N at 1.88, N at 1.91, N at 1.97 Å", "atoms_with_most_spin": [{"atom": "N25", "spin": 0.41, "from_the_added_atom_angstrom": 1.9, "bonds": "Si at 1.76, Si at 1.80, Pt at 1.87 Å"}, {"atom": "Pt110", "spin": 0.29}, {"atom": "N33", "spin": 0.14, "from_the_added_atom_angstrom": 2.0, "bonds": "Si at 1.73, Si at 1.73, Pt at 1.97 Å"}], "other_minima": [{"uncorrected_energy_over_this_in_hse06_ev": 0.43, "unpaired_electrons": 3, "carriers": "some trapped elsewhere in the film"}, {"uncorrected_energy_over_this_in_hse06_ev": 0.77, "unpaired_electrons": 3}], "unpaired_electrons_tried_in_either_method": [1, 3, 5], "starts": {"HSE06": 6, "r²SCAN": 19}, "largest_force_ev_per_angstrom": 0.026, "relaxed_positions_of_atoms_that_moved_over_0.15_angstrom": {"N22": [10.22, 3.73, 3.47], "N24": [7.3, 0.64, 6.1], "N25": [9.48, 0.93, 4.44], "N33": [0.53, 3.78, 5.39], "N42": [9.1, 2.57, 6.33], "O45": [0.8, 5.79, 6.86], "O61": [8.15, 1.51, 2.02], "Si95": [8.98, 0.09, 5.95], "Si101": [9.29, 0.63, 2.72], "Si103": [0.42, 4.61, 3.88], "Si104": [0.65, 4.21, 7.06], "Pt110": [10.36, 2.51, 4.93]}}, {"charge": "0", "unpaired_electrons": 0, "carriers": "on or beside the defect", "lowest_of_the_charges_tried_at_fermi_levels": "above 0.40 eV and below 1.74 eV", "formation_energy_in_r2scan_ev": 7.71, "bonds_of_the_added_Pt": "N at 1.89, N at 1.90, N at 1.93, N at 2.02 Å", "other_minima": [{"uncorrected_energy_over_this_in_hse06_ev": 0.26, "unpaired_electrons": 2}], "unpaired_electrons_tried_in_either_method": [0, 2, 4], "starts": {"HSE06": 2, "r²SCAN": 18}, "largest_force_ev_per_angstrom": 0.022, "relaxed_positions_of_atoms_that_moved_over_0.15_angstrom": {"N22": [10.22, 3.84, 3.52], "N23": [0.13, 8.25, 6.68], "N24": [7.24, 0.59, 6.13], "N25": [9.58, 0.87, 4.49], "N33": [0.64, 3.78, 5.34], "N37": [0.13, 6.36, 4.11], "N42": [9.07, 2.41, 6.33], "O45": [0.75, 5.8, 6.87], "O59": [8.83, 5.18, 6.99], "O66": [1.47, 4.09, 2.71], "Si95": [8.98, 0.17, 5.97], "Si103": [0.45, 4.64, 3.88], "Si104": [0.64, 4.19, 7.01], "Pt110": [10.36, 2.55, 4.91]}}, {"charge": "−1", "unpaired_electrons": 1, "carriers": "on or beside the defect", "lowest_of_the_charges_tried_at_fermi_levels": "above 1.74 eV and below 3.17 eV", "formation_energy_in_r2scan_ev": 8.93, "correction_included_in_hse06_ev": 0.09, "bonds_of_the_added_Pt": "N at 1.89, N at 2.00, N at 2.00, N at 2.01 Å", "atoms_with_most_spin": [{"atom": "Pt110", "spin": 0.5}, {"atom": "N25", "spin": 0.21, "from_the_added_atom_angstrom": 1.9, "bonds": "Si at 1.69, Si at 1.79, Pt at 1.89 Å"}, {"atom": "N33", "spin": 0.15, "from_the_added_atom_angstrom": 2.0, "bonds": "Si at 1.70, Si at 1.71, Pt at 2.00 Å"}], "unpaired_electrons_tried_in_either_method": [1, 3], "starts": {"HSE06": 1, "r²SCAN": 15}, "largest_force_ev_per_angstrom": 0.02, "relaxed_positions_of_atoms_that_moved_over_0.15_angstrom": {"N4": [7.64, 3.0, 8.29], "N22": [10.3, 3.74, 3.23], "N23": [0.13, 8.24, 6.65], "N24": [7.2, 0.57, 6.18], "N25": [9.31, 1.07, 4.4], "N29": [9.24, 9.58, 5.4], "N33": [0.44, 3.81, 5.41], "N42": [9.11, 2.16, 6.6], "O45": [0.79, 5.8, 6.9], "O55": [9.23, 7.76, 3.51], "O59": [8.81, 5.07, 7.03], "O61": [8.15, 1.49, 1.91], "O66": [1.6, 4.03, 2.8], "Si67": [9.15, 3.52, 7.64], "Si76": [7.33, 2.22, 6.68], "Si95": [9.01, 0.32, 6.0], "Si101": [9.28, 0.7, 2.75], "Si103": [0.41, 4.53, 3.85], "Si104": [0.58, 4.2, 7.05]}}, {"charge": "−2", "unpaired_electrons": 0, "carriers": "on or beside the defect", "lowest_of_the_charges_tried_at_fermi_levels": "above 3.17 eV", "formation_energy_in_r2scan_ev": 11.54, "correction_included_in_hse06_ev": 0.74, "bonds_of_the_added_Pt": "N at 1.97, N at 2.03, N at 2.03, N at 2.10 Å", "unpaired_electrons_tried_in_either_method": [0, 2], "starts": {"HSE06": 1, "r²SCAN": 13}, "largest_force_ev_per_angstrom": 0.043, "relaxed_positions_of_atoms_that_moved_over_0.15_angstrom": {"N22": [10.33, 3.71, 3.23], "N23": [0.13, 8.26, 6.63], "N24": [7.18, 0.57, 6.19], "N25": [9.19, 1.11, 4.37], "N29": [9.24, 9.59, 5.38], "N33": [0.59, 3.85, 5.42], "N42": [9.11, 2.11, 6.63], "O45": [0.74, 5.86, 6.97], "O59": [8.81, 5.09, 7.02], "O60": [8.71, 10.08, 2.76], "O61": [8.13, 1.48, 1.83], "O66": [1.61, 4.04, 2.79], "Si67": [9.18, 3.52, 7.58], "Si76": [7.35, 2.21, 6.68], "Si95": [9.02, 0.36, 5.95], "Si101": [9.24, 0.74, 2.75], "Si104": [0.59, 4.23, 7.04]}}]}